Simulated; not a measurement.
{"formula": "Tl3Sm2HoTe6", "space_group": "C2/m", "property": "effective masses", "method": {"name": "r²SCAN+rVV10 without spin–orbit coupling or phonons, as the bare bands' conductivity masses, averaged over each edge's carriers at 300 K", "program": "Our DFT code and BoltzTraP2 26.3.1", "known_error": "We have no test with 4f electrons in the core, and in our tests against HSE06 with spin–orbit coupling, r²SCAN's mean masses were 8% off for the electrons of 12 semiconductors and 13% off for the holes of nine, which were mostly too light."}, "notes": ["A carrier's mass is the harmonic mean over directions.", "The distance to the next band is the least at one k-point, among the states within 0.1 eV of the edge.", "Spin–orbit coupling on its heavy atoms can change the masses markedly.", "Real 4f levels, which are left out, can lie within the gap, and then take the place of a band edge.", "Coordinates of k are in the reciprocal axes of the conventional cell.", "The remaining notes are on the crystal's structure and ground state.", "Sm and Ho are calculated as trivalent, with their 4f electrons held in the core, so those moments and levels are left out. Their PAW files are pslibrary's, regenerated with an added f projector that was set by agreement with VASP.", "Sm's empty 4f level may really lie below the conduction band, and narrow the gap.", "Without spin–orbit coupling, a narrow gap in r²SCAN+rVV10 of a compound of Sb, Te, Hg or Tl can be too wide as well as too narrow.", "With spin–orbit coupling a gap in r²SCAN+rVV10 is usually too narrow, so it needn't be nearer the real one than the gap without.", "The ground state's values with spin–orbit coupling are our DFT code's without it, plus the changes that VASP finds in r²SCAN, since our DFT code can't add it with our PAW files that hold 4f electrons in the core."], "caution": "The crystal's structure or ground state is in some doubt; see the notes after the results.", "structure": {"cell": {"a": 7.701, "b": 13.337, "c": 8.482, "beta": 107.61}, "sites": [["Tl", "2a", 0, 0, 0], ["Tl", "4g", 0, 0.3312, 0], ["Sm", "4h", 0, 0.1663, 0.5], ["Ho", "2d", 0, 0.5, 0.5], ["Te", "4i", 0.2459, 0, 0.7195], ["Te", "8j", 0.2362, 0.3363, 0.7176]], "relaxed_in": "r²SCAN+rVV10", "starting_structure": "a calculated one from the Alexandria database"}, "values": {"electron_mass_mₑ": 0.59, "electron_masses_by_direction_mₑ": {"along a": 0.4, "along b": 0.42, "normal to the ab plane": 4.6}, "electron_density_of_states_mass_mₑ": 2.6, "effective_density_of_conduction_states_at_300_K_per_cm3": 1e+20, "conduction_bottom_at": "zone-boundary point k = (0.5, 0.5, −0.5)", "distance_to_the_next_conduction_band_eV": 0.12, "hole_mass_mₑ": 0.22, "hole_masses_by_direction_mₑ": {"normal to the ab plane": 0.17, "along b": 0.26, "along a": 0.26}, "hole_density_of_states_mass_mₑ": 0.21, "effective_density_of_valence_states_at_300_K_per_cm3": 2.5e+18, "valence_top_at": "zone-boundary point k = (0, 0, 0.5)", "distance_to_the_next_valence_band_eV": 0.91}, "ground_state": {"method": "r²SCAN+rVV10", "program": "our DFT code", "energy_above_hull_meV_per_atom": 1, "magnetic_order_without_4f_moments": "none"}, "notes_on_the_results": {"notes": ["The remaining notes are on the crystal's structure and ground state.", "The ground state's band edges weren't searched for again with spin–orbit coupling, so its gap with that may be too wide."]}, "run_times": {"this_property": ["Our DFT code, r²SCAN+rVV10 single point with band energies, 6 runs (12 atoms, 63 k-points): from 19 s (bands at 46 k-points) to 95 s (bands at 320 k-points) on 16 vCPUs (Intel Xeon), summing to 4.4 min.", "BoltzTraP2, band interpolation and Boltzmann transport (12 atoms, 4 bands, 715 irreducible k-points): 25 s on 4 vCPUs (Intel Xeon).", "Together these used 72 vCPU-minutes."]}}